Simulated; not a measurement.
{"formula": "Mn2CuSn2", "space_group": "Pmma", "property": "magnetic moments under pressure", "method": {"name": "r²SCAN, from cells of slightly less and more volume with the shape and atoms relaxed, at 0 K", "program": "dft", "known_error": "In our tests of r²SCAN on three strongly magnetic metals, the net moment's fall with pressure was within 12% of the measured one in two of them, but three times too small in YFe₂, and in 29 crystals whose d ln m/d ln V was 1 or more, another meta-GGA found no magnetic order in half, and typically differed by a factor of two in the rest."}, "notes": ["r²SCAN can give V, Cr or Mn moments that are too large, or that the real metal lacks, and may then make it far too soft. In one test, on ten metals in which a third or more of the atoms were of those elements and had at least 1 μB, three bulk moduli were 24 to 43% below the measured ones, and the rest within 18%.", "The values leave out spin–orbit coupling.", "The remaining notes are on the crystal's structure and ground state.", "r²SCAN puts grey tin, the reference for Sn, about 0.1 eV per atom too far below white tin, the metal (against the real difference in Mehl et al., arXiv:2010.07168). So a metal's formation energy can be about 0.1 eV too high for each Sn atom, as our fit to measured intermetallics also finds, with a wide scatter. That changes its energy above the hull only where elemental Sn is a competing phase.", "r²SCAN can give a metal moments that are too large, or that the real one lacks, and can choose the wrong order.", "r²SCAN's large moments on Mn made several metals' volumes over 5% too large in our tests."], "caution": "The crystal's structure or ground state is in some doubt; see the notes after the results.", "structure": {"cell": {"a": 5.396, "b": 4.318, "c": 7.601}, "sites": [["Mn", "2a", 0, 0, 0], ["Mn", "2e", 0.25, 0, 0.351], ["Cu", "2d", 0, 0.5, 0.5], ["Sn", "2e", 0.25, 0, 0.6951], ["Sn", "2f", 0.25, 0.5, 0.1302]], "relaxed_in": "r²SCAN", "starting_structure": "a calculated one from the Open Quantum Materials Database"}, "values": {"log_moment_slope_with_log_volume": 0.9, "hydrostatic_bulk_modulus_GPa": 75.1}, "ground_state": {"method": "r²SCAN", "program": "dft", "energy_above_hull_meV_per_atom": 76, "magnetic_order": "antiferromagnetic", "kind_of_order_is_decided_in_this_method": false}, "notes_on_the_results": {"notes": ["With 2% less and more volume (steps of 0.02 in ln V), and the shape and atoms relaxed, in the same magnetic order, the pressure changes by +1.60 and −1.40 GPa, which is a bulk modulus of 75.1 GPa. Each 1% of volume changes a by 0.32%, b by 0.36% and c by 0.32%.", "The integral of the spin density's size, which is 1.54 μB per atom, changes by −1.80% when squeezed and by +1.81% when stretched, so d ln m/d ln V is 0.90.", "The remaining notes are on the crystal's structure and ground state.", "The magnetic order is undecided, since the lowest states are too close to rank with confidence."]}, "run_times": {"this_property": ["r²SCAN relaxation in a fixed cell, 8 runs (20 atoms, 252 k-points, spin-polarised): from 30 s (1 step) to 3.5 min (4 steps) on 16 vCPUs, summing to 15 min."]}}